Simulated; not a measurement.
{"formula": "Sc3Zr3IrTe2", "space_group": "P-62m", "property": "magnetic ground state among collinear orders", "method": {"name": "r²SCAN", "program": "dft", "known_error": "On metals with no moment on V to Ni or in an f shell in our tests, it told rightly whether a magnet has a net moment or is an antiferromagnet in 4 of 7, gave moments to 7 of 18 that have no magnetic order, and made weak magnets' moments several times too large. Its competing phases and elements may have used any of our builds. Put on one zero, their energies agreed within 0.13 meV per atom in nine of ten, but about one magnetic run in fifty ended in another state."}, "notes": ["The moments are spins alone, and a site's is that within a sphere whose radius is about 0.4 of its atom's shortest bond.", "The values with spin–orbit coupling rest on a further run, with no atom moved and the spins started along c. All the others leave it out.", "The polarisation is averaged over about 0.1 eV."], "caution": "Some of these results are doubtful; see the notes after them.", "values": {"magnetic_order": "ferromagnetic", "kind_of_order_is_decided_in_this_method": false, "net_moment_μB_per_formula_unit": 0.69, "magnetisation_T": 0.042, "site_moments_μB": {"Sc": 0.07, "Zr": 0.04, "Ir": 0.04}, "spin_polarisation_at_fermi_level_percent": 27, "with_spin_orbit": {"net_spin_moment_μB_per_formula_unit": 0.0}, "without_it_on_the_same_k_points": {"net_spin_moment_μB_per_formula_unit": 0.97}, "list_of_orders": [{"order": "parallel spins", "energy_meV_per_magnetic_atom": 0}, {"order": "no moments", "energy_meV_per_magnetic_atom": 0.9}]}, "structure": {"cell": {"a": 7.776, "c": 3.693}, "sites": [["Sc", "3f", 0.2432, 0, 0], ["Zr", "3g", 0.5988, 0, 0.5], ["Ir", "1b", 0, 0, 0.5], ["Te", "2c", "1/3", "2/3", 0]], "relaxed_in": "r²SCAN", "starting_structure": "a calculated one from the Open Quantum Materials Database"}, "ground_state": {"method": "r²SCAN", "program": "dft", "energy_above_hull_meV_per_atom": 80}, "notes_on_the_results": {"notes": ["By their coarse meshes of k-points, the list's energies can be several meV off.", "The magnetic order is undecided, since the lowest states are too close to rank with confidence. One of them has no moments, and the values are for another. The pairs that Te bridges at over 140° are Sc–Te–Zr at 5.68 Å (142°). DFT often gives a metal weak moments that the real one lacks, so this one's may not be real.", "No state is clearly lower than this one, of those found from eight collinear starts. The list's distances and energies, per Sc or Zr atom, are from rougher runs with fewer k-points, on the structure relaxed from parallel spins. With the two compared states relaxed and with the full k-points, the best other state lies 0.7 meV per Sc or Zr atom higher. One rougher run, whose opposed spins are slight within the atomic spheres, ended 0.3 meV per Sc or Zr atom above parallel spins, and isn't counted among the other states.", "Its states at the Fermi level have no value with spin–orbit coupling, since the ground state and the further runs with it and without it don't all have the same net moment, which may or may not be the coupling's doing.", "The moments vanish in a run with spin–orbit coupling, so the magnetic order that is given may exist only without it."]}}